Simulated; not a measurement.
{"material": "amorphous Si₀.₆Nb₀.₄O₂.₂ on InP", "family": "amorphous insulators on silicon, germanium and other cubic channels", "design": {"channel": "InP", "host": "Si", "guest": "Nb", "share": 0.4, "nitrogen": 0}, "what": "band alignment of amorphous Si₀.₆Nb₀.₄O₂.₂ and InP(001), as the mean of 10 stacks", "method": "A stack is periodic, with two abrupt interfaces on InP(001), and has no native oxide, interlayer, hydrogen or fixed charge. Both of the channel's faces end in In. The insulator has just enough extra anions to take the electrons of the faces' cut bonds. The insulator was melted and quenched between the faces by the learned potential PET-MAD, with every mass set to 25 u, under restraints that keep the channel whole, its back bonds free of anions, the anions apart and the film unpolarised. Then r²SCAN relaxed it for up to about eight steps at one k-point, with the channel's inner planes held, and lined up the two sides by the potentials at their atoms. The insulator's edges are medians over 6 cells of the glass alone, which PET-MAD quenched and r²SCAN relaxed. They are from PBE0 with 1/ε∞ of exact exchange, in one snapshot of PET-MAD's zero-point and 300 K vibrations. The channel's edges are HSE06's at r²SCAN's lattice, with the valence edge raised as spin–orbit coupling raises r²SCAN's. The code is our DFT code, but for the channel's lattice and spin–orbit shift and the glass's ε∞, which are VASP's. The optical permittivity is from r²SCAN in VASP.", "check_against_measurements": {"summary": "This method failed its check, against internal photoemission from one group on 12 channels and photoemission from seven groups on silicon. Between channels, a change in the insulator's conduction edge over the channel's valence edge was 0.68 eV off (root mean square), where 0.5 was allowed and predicting no change gives 0.70. A change of insulator was 0.69 eV off for electrons, against 0.64, and 0.87 for holes, against 0.92. Without silica, both were about twice as far off as predicting no change. Against internal photoemission, the conduction edges of insulators other than silica lay 0.5 eV too low on silicon, on average, and 0.5 eV too high on germanium. Barriers for holes were 0.7 eV too high on average, and Al₂O₃'s and HfO₂'s on silicon 0.9 to 2.3 eV too high. Nine of the alloy channels weren't compared, SiGe among them. The channel's gap, which the barrier for electrons subtracts, is unchecked, as are the density, the permittivity and the bonds.", "properties": {}}, "caveats": ["The potential feels no long-range field, and it sets where the ions near the interface end up, and so the interface's dipole. Melting eight pairs again in r²SCAN moved their mean barriers by up to 0.7 eV, and the standard errors leave that out.", "A stack has a gap if r²SCAN gives it over 0.3 eV at its one k-point. The others are averaged in, and the mean is unsound if they are the majority.", "By our own rule, a cell is partly crystallised if its cations' strongest Bragg peak is over half a perfect crystal's. Glassy ones have 0.15 to 0.4 of it, and some lie between.", "The hybrid's gaps of these glasses can miss those of real films by about 2 eV either way. Silica's is 9.9 eV against a measured 8.9 (Afanas'ev and Stesmans, 2000)."], "percent_of_stacks_with_a_gap": 100.0, "channel_gap_ev": 1.329, "values": {"electron_barrier_ev": 1.752, "hole_barrier_ev": 3.585, "insulator_gap_ev": 6.665, "density_g_cm3": 2.787, "optical_permittivity": 2.722}, "standard_errors_of_sampling": {"electron_barrier_ev": 0.153, "hole_barrier_ev": 0.175, "insulator_gap_ev": 0.127, "density_g_cm3": 0.035, "optical_permittivity": 0.027}, "standard_deviation_between_stacks_ev": 0.454, "with_the_glass_edges_from": {"r2scan": {"electron_barrier_ev": 0.757, "hole_barrier_ev": 1.811}, "hse06": {"electron_barrier_ev": 1.064, "hole_barrier_ev": 2.594}, "dielectric_dependent_pbe0_at_rest": {"electron_barrier_ev": 1.777, "hole_barrier_ev": 3.776}}, "partly_crystallised_but_counted_with_the_rest": {"stacks": "0 of 10", "cells_of_the_glass": "0 of 6"}, "definitions": "The barrier for holes is the channel's valence edge less the insulator's, and that for electrons is the insulator's conduction edge less the channel's. By our own rule, the glass's valence edge passes over one filled level for every 20 anions, which in oxides usually puts it 0.2 to 0.7 eV under the highest, and with nitrogen can put it further. Its conduction edge passes over up to as many empty levels that are spread over fewer than ten atoms.", "run_times": ["r²SCAN and HSE06 on the channel's crystal in our DFT code (8 atoms): 28 s on 16 vCPUs (AMD EPYC).", "melt, quench and vibrations of the glass with PET-MAD, 6 runs (112 atoms): 2,250 to 2,415 s each on 4 vCPUs (AMD EPYC).", "r²SCAN relaxation of the glass in our DFT code, 6 runs (112 atoms): 151 to 645 s each on 16 vCPUs (AMD EPYC, Intel Xeon).", "levels of the glass in our DFT code, once with HSE06 and twice with dielectric-dependent PBE0, 6 runs (112 atoms): 336 to 1,456 s each on 16 vCPUs (AMD EPYC, Intel Xeon).", "melt and quench of the insulator on the channel with PET-MAD, 10 runs (244 atoms): 510 to 2,086 s each on 16 vCPUs (AMD EPYC, Intel Xeon).", "r²SCAN relaxation of the stack in our DFT code, 10 runs (244 atoms): 252 to 697 s each on 16 vCPUs (AMD EPYC, Intel Xeon)."]}